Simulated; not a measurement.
{"formula": "Sr2ZrSnO6", "space_group": "Fm-3m", "property": "spin–orbit splittings at the band edges", "method": {"name": "r²SCAN with spin–orbit coupling", "program": "dft", "known_error": "In our tests on 11 semiconductors with no atom heavier than tellurium, r²SCAN's split-off energies were typically 5% under the measured ones (in Carrier and Wei, arXiv:cond-mat/0403409), while its gaps are usually too narrow, and its spin splittings have had only one test against measurement (Sakano et al., arXiv:1205.3005)."}, "notes": ["The bands, and so the gap, were made self-consistent with spin–orbit coupling, with no atom moved.", "The crystal has an inversion, which with time reversal keeps every level twofold, so no band's spins are split.", "The remaining notes are on the crystal's structure and ground state.", "The gap in r²SCAN is typically 20 to 30% too narrow, by our tests."], "structure": {"cell": {"a": 8.204}, "sites": [["Sr", "8c", 0.25, 0.25, 0.25], ["Zr", "4a", 0, 0, 0], ["Sn", "4b", 0.5, 0.5, 0.5], ["O", "24e", 0.2518, 0, 0]], "relaxed_in": "r²SCAN", "starting_structure": "a calculated one from the Materials Project"}, "values": {"r²SCAN_gap_without_the_coupling_eV": 5.01, "r²SCAN_gap_with_the_coupling_eV": 5.01, "valence_top_at": "Γ", "conduction_bottom_at": "Γ", "valence_split_off_energy_eV": 0.018, "valence_spin_splitting_meV": 0, "valence_spin_splitting_coefficient_α_eV_Å": 0, "conduction_spin_splitting_meV": 0, "conduction_spin_splitting_coefficient_α_eV_Å": 0}, "ground_state": {"method": "r²SCAN", "program": "dft", "energy_above_hull_meV_per_atom": 33, "magnetic_order": "none"}, "notes_on_the_results": {"notes": ["Without the coupling, the valence edge at Γ is a threefold level. With it, the edge there is fourfold, counting spins, and a twofold level lies 18 meV lower, which is the split-off energy.", "Without the coupling, the conduction edge isn't a threefold level that lies clear of the other bands, so it gets no split-off energy.", "The remaining notes are on the crystal's structure and ground state.", "The crystal lies 33 meV per atom above another structure of this formula, one from Alexandria in space group P2_1/c."]}, "run_times": {"this_property": ["r²SCAN+SOC single point with band energies (10 atoms, 4×4×4 k-mesh, with a search for the band edges over many further k-points): 5 s on 16 vCPUs (AMD EPYC)."]}}